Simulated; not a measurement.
{"formula": "Pd6InAl", "space_group": "P4/mmm", "property": "electric field gradients and quadrupole couplings", "method": {"name": "r²SCAN", "program": "our DFT code", "known_error": "In our tests on 74 crystals, 83 quadrupole couplings of various elements lay typically 10% from the measured ones, and within 25% four times in five, though small ones can be far off."}, "notes": ["The gradients are for atoms at rest. Vzz is the tensor's principal value of largest size. A coupling is the size of eQVzz/h, for the isotope's tabulated quadrupole moment Q (Stone, IAEA, INDC(NDS)-0833, 2021). A site's number counts its element's sites in the structure's order.", "Spin–orbit coupling is left out, which can move the gradients at and beside In. In our tests it moved some heavy elements' by next to nothing, and Bi's in Bi₂Se₃ by over half."], "caution": "Some of these results are doubtful; see the notes after them.", "values": {"sites": {"Pd1": {"Vzz_1e21_V_per_m2": -4.77, "asymmetry": 0.0, "isotope": "105Pd", "quadrupole_coupling_size_MHz": 76.1, "highest_NQR_line_MHz": 22.8}, "Pd2": {"Vzz_1e21_V_per_m2": -3.59, "asymmetry": 0.0, "isotope": "105Pd", "quadrupole_coupling_size_MHz": 57.2, "highest_NQR_line_MHz": 17.2}, "Pd3": {"Vzz_1e21_V_per_m2": -4.62, "asymmetry": 0.04, "isotope": "105Pd", "quadrupole_coupling_size_MHz": 73.8, "highest_NQR_line_MHz": 22.1}, "In": {"Vzz_1e21_V_per_m2": 1.28, "asymmetry": 0.0, "isotope": "115In", "quadrupole_coupling_size_MHz": 23.8, "highest_NQR_line_MHz": 3.97}, "Al": {"Vzz_1e21_V_per_m2": -0.2, "asymmetry": 0.0, "Vzz_axis": "along c", "isotope": "27Al", "quadrupole_coupling_size_MHz": 0.708, "highest_NQR_line_MHz": 0.212}}}, "structure": {"cell": {"a": 3.944, "c": 7.844}, "sites": [["Pd", "1a", 0, 0, 0], ["Pd", "1b", 0, 0, 0.5], ["Pd", "4i", 0, 0.5, 0.2621], ["In", "1c", 0.5, 0.5, 0], ["Al", "1d", 0.5, 0.5, 0.5]], "relaxed_in": "r²SCAN", "starting_structure": "a calculated one from the Alexandria database"}, "ground_state": {"method": "r²SCAN", "program": "our DFT code", "energy_above_hull_meV_per_atom": 41, "magnetic_order": "none"}, "notes_on_the_results": {"notes": ["By Löwdin's projections, Al's p orbital along the axis of Vzz holds 0.68 electrons, and the two across it 0.67 each on average. These counts move charge from anions to cations, so they compare only between sites with like neighbours, and to about 0.03 electron. In our tests an imbalance of under 0.2 electron followed the gradient poorly.", "The gradient at Pd1, Pd2 and Pd3 is what is left of large parts that cancel. In our repeats of gradients over 0.3 × 10²¹ V/m² that passed our other checks, our DFT code's and VASP's sizes differed by over a quarter at 3 of 36 sites of Pd and 12 of 55 of Pt.", "At Pd1, Pd2, Pd3 and In, a coarser mesh of k-points may change the gradient by up to a quarter, or by 0.04 × 10²¹ V/m² where it is small."]}, "run_times": {"this_property": ["Our DFT code, r²SCAN single point with electric field gradients (8 atoms, 3,150 k-points): 14 s on 16 vCPUs (AMD EPYC).", "Our DFT code, r²SCAN single point with electric field gradients (8 atoms, 1,536 k-points): 28 s on 4 vCPUs (AMD EPYC).", "Our DFT code, r²SCAN single point (8 atoms, 810 k-points): 24 s on 4 vCPUs (AMD EPYC).", "Together these used 7.2 vCPU-minutes."]}}